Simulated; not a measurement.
{"formula": "PdH", "space_group": "Fm-3m", "property": "relaxed structure and ground state", "method": {"name": "BEEF-vdW", "program": "VASP 6.6.1", "in_general": "The crystal is relaxed with density functional theory in VASP, a plane-wave PAW code, using BEEF-vdW, a nonlocal van der Waals functional that was trained on molecules, solids and surfaces, with spin. DFT starts from a learned potential's guess (PET-MAD or PET-OMat) where that lies near the starting structure, and from the starting structure too where the guess goes far. A few collinear magnetic orders are tried wherever a moment survives, and the relaxation keeps the starting symmetry unless such an order lowers it. All this is at 0 K, for perfectly ordered crystals, without zero-point energy, spin–orbit coupling or a Hubbard U. VASP gives the energies, forces and stresses, and our own optimiser moves the atoms and the cell, with the stress corrected for the finite cutoff."}, "values": {"volume_Å3_per_atom": 9.01, "density_g_per_cm3": 9.9, "formation_energy_eV_per_atom": 0.051, "band_gap_eV": 0.0, "magnetic_order": "none"}, "structure": {"cell": {"a": 4.162}, "sites": [["Pd", "4a", 0, 0, 0], ["H", "4b", 0.5, 0.5, 0.5]], "relaxed_in": "BEEF-vdW", "starting_structure": "a measured one from the Crystallography Open Database", "before_relaxation": {"space_group": "Fm-3m", "cell": {"a": 4.085}, "sites": [["Pd", "4a", 0, 0, 0], ["H", "4b", 0.5, 0.5, 0.5]]}}, "measured": ["Measured at an unlisted temperature: a = 4.085 Å (Schirber and Morosin, Physical Review B 12, 117, 1975; COD 1539199). The relaxed volume is 5.8% larger."], "notes_on_the_results": {"notes": ["Relaxed PdH: space group Fm-3m, 2 atoms in the primitive cell, 9.01 Å³ per atom, 9.90 g/cm³", "Neighbours: Pd has 6 H at 2.08 Å and 12 Pd at 2.94 Å [PdH₆ octahedron]. H has 6 Pd at 2.08 Å.", "Formation energy: 0.051 eV per atom, from fcc Pd (space group Fm-3m, ferromagnetic in BEEF-vdW, unlike the real metal) and H₂ molecules.", "Magnetism: no moments. No lower state came from starting with parallel spins. The first, coarse run had moments, which died in the relaxation.", "Band gap (BEEF-vdW): none, so it is a metal. The density of states at the Fermi level, averaged over about 0.1 eV, is 0.25 per eV per atom."]}, "run_times": {"this_calculation": ["VASP, BEEF-vdW single point, 3 runs (2 atoms, light settings): from 13 s (13×13×13 k-mesh) to 21 s (13×13×13 k-mesh, spin-polarised) on 16 vCPUs (Intel Xeon), summing to 50 s.", "The learned potential PET-OMat, finite-difference Hessian to precondition DFT's relaxation, 3 runs (2 atoms): 8 s each on 4 vCPUs (Intel Xeon), summing to 24 s.", "VASP, BEEF-vdW relaxation, 3 runs (2 atoms, 3 steps): from 51 s to 68 s (both of those: 14×14×14 k-mesh, spin-polarised) on 16 vCPUs, summing to 2.9 min.", "VASP, BEEF-vdW single point with band energies (2 atoms, 13×13×13 k-mesh, bands at 199 k-points): 20 s on 16 vCPUs (Intel Xeon).", "Together these used 66 vCPU-minutes."]}}